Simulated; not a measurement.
{"formula": "SrAgIn5", "space_group": "P4/mmm", "property": "Bader charges", "method": {"name": "r²SCAN, with Bader's analysis of the density", "program": "our DFT code", "known_error": "In our tests on over 100 crystals, our DFT code's and VASP's mean charges of an element differed by 0.01 e in the median, and by about 0.3 e at most, in perchlorates, where our DFT code's match a calculation with all the electrons."}, "notes": ["Sites are numbered by element in the order of the structure's list, and are given only where an element's atoms differ by 0.05 e or more.", "A Bader charge is not an oxidation state: in a salt it's usually smaller, and in an alloy it also counts how the atoms share the space.", "Our own script averages the atoms' charges, and gives any maximum of the density on a bond between two like atoms of a non-metal or metalloid to those atoms.", "Electrons between the atoms, as in an electride, count as an atom's unless the density has a maximum there."], "structure": {"cell": {"a": 4.906, "c": 7.637}, "sites": [["Sr", "1a", 0, 0, 0], ["Ag", "1b", 0, 0, 0.5], ["In", "1c", 0.5, 0.5, 0], ["In", "4i", 0, 0.5, 0.2977]], "relaxed_in": "r²SCAN", "starting_structure": "a calculated one from the Alexandria database"}, "values": {"mean_charges_e": {"Sr": 1.25, "Ag": -0.57, "In": -0.14}, "charges_of_unlike_sites_e": {"In1": -0.37, "In2": -0.08}, "mean_basin_volumes_Å3": {"Sr": 19.0, "Ag": 22.5, "In": 28.5}}, "ground_state": {"method": "r²SCAN", "program": "our DFT code", "energy_above_hull_meV_per_atom": 60, "magnetic_order": "none"}, "run_times": {"this_property": ["Our DFT code, r²SCAN single point with Bader charges (7 atoms, 490 k-points): 20 s on 4 vCPUs (AMD EPYC)."]}}